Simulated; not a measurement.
{"formula": "YCu2As2O4Te2", "space_group": "C2/m", "property": "optical response and colour of a metal", "method": {"name": "r²SCAN", "program": "dft", "known_error": "In our tests on 21 metals, its reflectance near 633 nm missed the measured one by 4 percentage points in the median, but by 19 to 28 in copper, TiN and AuAl₂, and in an earlier test by 38 in VN."}, "notes": ["The spectrum is that of independent particles, without local fields or spin–orbit coupling. The free electrons' damping isn't calculated, but taken as 0.1 eV. The transitions between bands are smeared by 0.1 eV, and their lifetimes, which would smooth peaks and dips, are left out.", "The lowest plasmon is taken as the first energy at which ε₁ rises through zero with an ε₂ under 2, or under 5 if that zero is sharp. The strongest peak of energy loss can lie far higher."], "values": {"unscreened_plasma_energy_of_free_electrons_eV": 2.1, "least_unscreened_plasma_energy_over_polarisations_eV": 0.12, "polarisation_of_plasmon_and_onset": "in the direction in which the crystal conducts best", "lowest_plasmon_eV": 1.18, "interband_onset_eV": null, "width_of_clear_window_above_plasmon_eV": 0.0, "reflectance_percent": {"450 nm": 34, "550 nm": 33, "633 nm": 27, "650 nm": 25}, "permittivity_at_633_nm": {"ε1": 13, "ε2": 4.2}, "interband_ε2": {"0.5 eV": 6.2, "0.75 eV": 7.3, "1 eV": 6.9, "1.25 eV": 2.3, "1.5 eV": 2.3, "2 eV": 5.9, "3 eV": 4.5, "5 eV": 6.7}, "colour_CIELAB": {"L*": 64, "a*": -4, "b*": -3, "C*": 5}, "sunlight_absorbed_by_an_opaque_piece_percent": 68, "daylight_through_a_10_nm_film_percent": 58, "width_of_hyperbolic_range_eV": 0.49, "absorption_of_a_small_sphere_in_water_um2_per_um3": {"400 to 700 nm": 9.2, "700 to 1350 nm": 8.8}, "mean_interband_ε2_from_800_to_2500_nm": 5.2}, "structure": {"cell": {"a": 5.669, "b": 5.607, "c": 12.537, "beta": 98.4}, "sites": [["Y", "2a", 0, 0, 0], ["Cu", "4h", 0, 0.2696, 0.5], ["As", "4i", 0.4767, 0, 0.1834], ["O", "8j", 0.172, 0.2746, 0.8949], ["Te", "4i", 0.1917, 0, 0.3664]], "relaxed_in": "r²SCAN", "starting_structure": "a calculated one from the Alexandria database"}, "ground_state": {"method": "r²SCAN", "program": "dft", "energy_above_hull_meV_per_atom": 85, "magnetic_order": "none"}, "notes_on_the_results": {"notes": ["A reflectance is a flat surface's at normal incidence, and the colour is that of its mirror reflection in daylight. They and ε are means over polarisations. The film is free-standing, and the sunlight is AM1.5G. The sphere is far smaller than the wavelength, and a value for a range is a mean over photon energy.", "The crystal is so anisotropic that the film is calculated from the whole tensor of ε, and not from its mean. The film's value is the daylight that passes through flat grains which are much wider than the wavelength, averaged over all their orientations, for unpolarised light that falls face on. A single crystal 10 nm thick would pass 45 to 77%, depending on its orientation. A film whose grains are far smaller than its thickness would pass 47%, by Bruggeman's effective medium. We haven't tested either model of the grains against a measured film, and grains of a size between them can give a value outside both.", "The free electrons' plasma energy is 2.10 eV (2.7 along b, 2.4 along a and 0.1 perpendicular to the ab plane). The plasmon is given for light polarised in the direction in which the crystal conducts best. With the transitions between bands, the lowest plasmon lies at 1.18 eV, where that polarisation's ε₁ rises through zero and ε₂, with the free electrons' part, is 1.7.", "Up to 8 eV, the mean ε₂ of the transitions between bands has local peaks of 8.4 at 0.8 eV, 12 at 2.2 eV and 7.6 at 4.6 eV. For light polarised in the direction in which the crystal conducts best, the ε₂ of the transitions between bands is already over 1 at 0.3 eV, the lowest energy that is looked at, so no onset is given. But it falls under 1 higher up. Counting only energies below 5 eV, it stays there longest from 1.41 eV, and that stretch ends at 2.12 eV. It is over 1 at the plasmon, so no clear window, in which it would stay under 1, opens there.", "At 633 nm, by axis, ε is 4.6 + 1.2i at 35° from a, 5.7 + 0.73i along b and 29 + 11i at 27° from c. Depending on the polarisation, the reflectance runs from 14 to 49%, a contrast of 35 points.", "Between 0.5 and 5 eV, a small sphere of it in water absorbs with its most prominent peak at 1.23 eV, where its cross-section for each volume is 26 μm² per μm³ and ε is −3.2 + 1.9i for the polarisation that absorbs most. By 5 eV that cross-section has risen further, to 43. The sphere's plasmon needs ε₁ near −3.5 and a small ε₂.", "From 0.3 eV, the lowest energy that is looked at, to 0.79 eV the crystal is hyperbolic: ε₁ is negative for one polarisation and positive for another, and in both larger in size than ε₂. The loss matters least at 0.48 eV, where ε is −26 + 9.4i along b and 16 + 3.3i at 9° from c. Its upper end is set by the negative ε₁, and just beyond it ε is −4.4 + 4.6i along b.", "The remaining notes are on the crystal's structure and ground state.", "The ground state's Fermi level lies about 0.6 eV below a gap of about 0.3 eV, with 1 hole between them for every 11 atoms."]}, "run_times": {"this_property": ["r²SCAN single point with independent-particle optics (11 atoms, 363 k-points, 131 bands, k·p interpolation between the k-points): 49 s on 16 vCPUs (AMD EPYC)."]}}